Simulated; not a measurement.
{"formula": "Rh3Pt7", "space_group": "C2/m", "property": "magnetic ground state among collinear orders", "method": {"name": "r²SCAN", "program": "dft", "known_error": "On metals with no moment on V to Ni or in an f shell in our tests, it told rightly whether a magnet has a net moment or is an antiferromagnet in 4 of 7, gave moments to 7 of 18 that have no magnetic order, and made weak magnets' moments several times too large. Its competing phases and elements may have used any of our builds. Put on one zero, their energies agreed within 0.13 meV per atom in nine of ten, but about one magnetic run in fifty ended in another state."}, "notes": ["The moments are spins alone, and a site's is that within a sphere whose radius is about 0.4 of its atom's shortest bond.", "A label such as Rh1 counts that element's sites, in the structure's order.", "The values with spin–orbit coupling rest on a further run, with no atom moved and the spins started along c. All the others leave it out.", "The polarisation is averaged over about 0.1 eV.", "The magnetic orders were compared without spin–orbit coupling, which is strong on Rh, and can change which is lowest.", "r²SCAN can give a metal moments that are too large, or that the real one lacks, and can choose the wrong order."], "caution": "Some of these results are doubtful; see the notes after them.", "values": {"magnetic_order": "ferromagnetic", "kind_of_order_is_decided_in_this_method": true, "net_moment_μB_per_formula_unit": 5.62, "magnetisation_T": 0.44, "site_moments_μB": {"Rh1": 0.89, "Rh2": 0.96, "Pt1": 0.42, "Pt2": 0.45, "Pt3": 0.45, "Pt4": 0.38}, "spin_polarisation_at_fermi_level_percent": 3, "with_spin_orbit": {"sizes_of_spin_moments_μB": {"Rh": {"from": 0.54, "to": 0.68}, "Pt": 0.28}, "net_spin_moment_μB_per_formula_unit": 3.74}, "without_it_on_the_same_k_points": {"sizes_of_spin_moments_μB": {"Rh": 0.91, "Pt": 0.41}, "net_spin_moment_μB_per_formula_unit": 5.44}, "list_of_orders": [{"order": "parallel spins", "energy_meV_per_magnetic_atom": 0}, {"order": "parallel spins (0.2 μB on Rh and no moment on Pt)", "energy_meV_per_magnetic_atom": 29}, {"order": "no moments", "energy_meV_per_magnetic_atom": 29}]}, "structure": {"cell": {"a": 14.11, "b": 3.898, "c": 5.53, "beta": 101.17}, "sites": [["Rh", "2a", 0, 0, 0], ["Rh", "4i", 0.2022, 0, 0.5992], ["Pt", "2c", 0, 0, 0.5], ["Pt", "4i", 0.1997, 0, 0.1007], ["Pt", "4i", 0.3986, 0, 0.6989], ["Pt", "4i", 0.4007, 0, 0.2009]], "relaxed_in": "r²SCAN", "starting_structure": "a calculated one from the Alexandria database"}, "ground_state": {"method": "r²SCAN", "program": "dft", "energy_above_hull_meV_per_atom": 8}, "notes_on_the_results": {"notes": ["By their coarse meshes of k-points, the list's energies can be several meV off.", "This is the lowest state found from 53 collinear starts. The list's distances and energies, per Rh, are from rougher runs with fewer k-points, on the structure relaxed from parallel spins. With the two compared states relaxed and with the full k-points, the best other state lies 21 meV per Rh higher."]}}